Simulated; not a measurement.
{"formula": "BeCdSn2P4", "space_group": "I-4", "property": "vacancy", "of": {"defect": "P vacancy", "charge": 0}, "method": {"name": "r²SCAN supercell, relaxed in a fixed cell", "program": "dft", "known_error": "In 25 pure metals the vacancy's energy was 0.3 eV from the measured one on average and up to 1.1 eV off, and five vacancies other than O's in compounds with a gap were 0.2 to 1.1 eV too low; no alloy or metallic compound was checked, and of magnetic compounds only two oxides, whose O vacancies were 0.3 and 0.9 eV too high."}, "notes": ["It is in a supercell of 64 atoms that repeats every 11.3 Å.", "In the compound the chemical potential of P is at most its element's, and wherever it is lower, the vacancy costs less by as much.", "Only the neutral defect was calculated, though in a crystal with a gap a charged one may cost less.", "The values leave out spin–orbit coupling.", "The remaining notes are on the crystal's structure and ground state.", "The gap in r²SCAN is typically 20 to 30% too narrow, by our tests."], "structure": {"cell": {"a": 5.638, "c": 11.347}, "sites": [["Be", "2a", 0, 0, 0], ["Cd", "2c", 0, 0.5, 0.25], ["Sn", "2b", 0, 0, 0.5], ["Sn", "2d", 0, 0.5, 0.75], ["P", "8g", 0.2232, 0.2279, 0.8858]], "relaxed_in": "r²SCAN", "starting_structure": "a calculated one from the Open Quantum Materials Database"}, "values": {"formation_energy_with_its_atom_put_in_its_element_eV": 1.7, "the_same_with_no_atom_moved_eV": 2.52, "element_as": "black P (space group Cmce; measured enthalpies usually start from red P or else from white P, which lies higher)", "change_of_net_moment_muB": 1.0}, "ground_state": {"method": "r²SCAN", "program": "dft", "energy_above_hull_meV_per_atom": 28, "magnetic_order": "none"}, "notes_on_the_results": {"notes": ["Relaxing moves the nearest atoms: 1 Be by 0.54 Å outwards; 2 Sn by 0.17 to 0.37 Å inwards; 1 Cd by 0.23 Å inwards. The distances that shorten by 0.4 Å or more, to under 3.6 Å, are 1 Cd–Sn from 3.99 to 3.32 Å, 1 Sn–Sn from 4.00 to 3.59 Å and 1 Be–Cd from 4.00 to 3.57 Å.", "The crystal's gap in r²SCAN is 1.17 eV, and the vacancy leaves 1.0 empty states in it, about 0.6 eV above the valence band. Its filled levels lie up to about 0.2 eV above the valence band, so any electrons that it frees lie there or lower.", "A learned potential (PET-OMat) gave DFT its first guess, and found no other low minimum by pushing the atoms around this vacancy. From the undistorted crystal, DFT reached the same energy."]}, "run_times": {"this_property": ["The learned potential PET-OMat, relaxations of a supercell with a vacancy (63 atoms, 1 defect position): 51 s on 16 vCPUs (AMD EPYC).", "r²SCAN relaxation in a fixed cell, 5 runs (9 k-points): from 35 s (64 atoms, 4 steps) to 74 s (63 atoms, spin-polarised, 4 steps) on 16 vCPUs (AMD EPYC), summing to 4.5 min.", "r²SCAN single point, 6 runs (63 atoms, spin-polarised): from 41 s (9 k-points) to 68 s (16 k-points) on 16 vCPUs (AMD EPYC), summing to 4.8 min.", "r²SCAN single point, 2 runs (8 atoms): 7 s (72 k-points) and 10 s (128 k-points) on 4 vCPUs (AMD EPYC).", "Together these used 2.7 vCPU-hours.", "Its runs, timed or not, include those on the perfect crystal, but not any shared ones behind its element's energy."]}}